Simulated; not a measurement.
{"material": "amorphous SiO₂/largely crystalline HfO₂ with an oxide layer of 75% Ti and 25% Sn", "family": "dipole layers between amorphous silica and largely crystalline hafnia", "design": {"dopant": "Sn", "codopant": "Ti", "share": 75}, "added_cations_1e14_per_cm2": {"Sn": 1.81, "Ti": 5.44}, "method": "Learned potentials made this structure. NEP89 quenched the two films, and PET-MAD relaxed them, and then, with every mass set to 25 u, melted the middle of the stack at 5000 K, held it at 3200 K for 4.5 ps, cooled it to 1400 K in 9 ps and then to 100 K, and relaxed it. r²SCAN at 500 eV (PAW, Γ point, dipole correction) then relaxed it for up to 12 steps, towards 0.12 eV/Å. Atoms tagged 0 stayed where the potentials put them, and those tagged 2 moved as one body. The undoped stacks' and crystalline oxides' values were calculated beforehand in the DFT code, with the same PAW files. A threshold shift is the vacuum step of a blank, which is the same stack with a layer of HfO₂, less this stack's.", "check_against_measurements": "This method missed its check: for six elements, differences between mean shifts were 0.32 V off, where 0.25 was allowed and predicting no change gives 0.44. That supports a large change's direction, and not its size. The other quantities are unchecked. No measured shift was compared for Sn. Measured with Ti alone, in other stacks: about +0.25 V for 1 nm of its oxide (Maeng et al., Applied Physics Letters 96, 082905, 2010).", "limits": "There is no silicon channel, gate metal or fixed charge, and the layer was put at the interface by hand. The potentials have no explicit long-range electrostatics. PET-MAD's energies favour large dipoles more than r²SCAN's do, so it probably exaggerates differences between layers. The slab's free faces can set its gap. The melt's height is fixed by an assumed volume for each oxide, which the added thickness mostly repeats.", "note": "This is one small glass. Its step scatters from glass to glass by 0.6 to 1.2 V, depending on the layer, so only the mean of many is a prediction. A state's shares are as the DFT code divides it among the atoms, and another division would give other shares.", "zero_of_the_shifts": "The blank only adds HfO₂ to HfO₂, which should shift nothing, yet its vacuum step lies 0.26 ± 0.05 V from that of the stack with no layer, for an unknown cause. So the zero of these shifts is unsure by about that much, and those from the blank were mostly more negative than the measured ones. This layer's mean shift is negative from the blank and positive from the stack with no layer, so the calculation doesn't show which way it moves a threshold.", "threshold_shift_of_all_cells_V": {"mean": -0.15, "standard_error": 0.065, "cells": 123, "mean_from_the_stack_with_no_layer": 0.126}, "r2SCAN": {"vacuum_step_hafnia_less_silica_eV": -0.994, "slab_gap_eV": 2.51, "highest_filled_state_shares": {"O": 0.93, "Si": 0.0, "Hf": 0.06, "Sn": 0.0, "Ti": 0.0}, "lowest_empty_state_shares": {"O": 0.19, "Si": 0.01, "Hf": 0.02, "Sn": 0.0, "Ti": 0.78}, "threshold_shift_V": -0.681, "largest_force_left_eV_per_angstrom": 0.28, "dopants": {"Sn": {"effective_coordination_number": 4.39, "oxygen_bond_angstrom": 1.991, "share_of_its_oxygens_on_Si": 0.67, "share_of_its_oxygens_on_Hf": 0.33}, "Ti": {"effective_coordination_number": 4.51, "oxygen_bond_angstrom": 1.885, "share_of_its_oxygens_on_Si": 0.24, "share_of_its_oxygens_on_Hf": 0.76}}, "Si_O_Si_bridges": 40, "oxygens_on_one_Si": 16, "O_O_bonds": 0}, "structure_from_the_learned_potentials": {"cell_angstrom": [10.5, 10.5, 29.0], "elements": "O O O Si O O O Si Si Si O O O O Si O O O O O O O O O O Si Si O O O Si Si O Si O O Si O O O Si Si Si O Si O O Si O O O O O O O O Si O Si O O Si Si O Si O Si Si O Si O O O Hf O O Hf O O Hf O O O Hf O O Hf Hf Hf O O Hf Hf O O O Hf Hf O O O O O O O Hf O Hf Hf Hf O O O O O O O Hf O O Hf O O Hf O Hf O O O Hf Hf O Hf O O O O O O O O Hf Hf O O Sn O Ti Ti O Ti O O Ti O Ti O O Sn Ti O O O O O O O O", "tags": "100111011010110110000010100110101110001000001010011100100010110000110111221221111112122221112211212222122111121212221111221121111111212112222121111111111111111111111111", "positions_angstrom": [[7.067, 9.599, 12.462], [8.244, 7.063, 5.074], [1.873, 1.411, 6.893], [3.591, 4.006, 12.084], [2.341, 4.999, 12.288], [2.288, 6.27, 10.092], [1.326, 9.439, 7.162], [7.098, 5.528, 10.881], [9.702, 2.695, 9.479], [7.905, 9.722, 8.37], [6.237, 1.259, 11.302], [9.821, 8.393, 6.352], [8.392, 6.266, 11.472], [3.173, 2.498, 12.421], [4.308, 3.884, 6.283], [0.641, 2.31, 13.336], [6.043, 2.87, 9.28], [9.495, 9.501, 8.699], [7.973, 9.884, 5.159], [5.726, 4.216, 5.559], [7.394, 2.097, 5.426], [3.8, 10.243, 7.388], [9.004, 7.928, 13.726], [7.485, 3.846, 7.476], [7.213, 5.663, 9.278], [7.238, 3.66, 5.863], [0.405, 1.994, 6.643], [4.921, 9.487, 10.812], [8.539, 2.14, 12.679], [1.698, 5.361, 7.629], [5.67, 5.919, 13.211], [2.68, 9.256, 8.01], [4.053, 3.987, 10.529], [2.02, 1.541, 13.065], [8.343, 1.929, 9.877], [7.784, 0.582, 7.489], [1.443, 4.853, 6.099], [3.001, 4.612, 5.588], [9.731, 4.375, 12.884], [8.394, 4.509, 5.084], [8.338, 4.94, 8.334], [3.43, 1.327, 7.283], [1.965, 6.646, 8.568], [0.536, 7.417, 8.626], [6.344, 10.127, 11.107], [4.382, 4.26, 7.886], [9.414, 4.282, 9.326], [0.031, 8.687, 7.755], [7.431, 8.528, 7.331], [2.36, 9.579, 9.576], [5.835, 6.247, 11.593], [2.58, 1.27, 14.573], [0.649, 3.451, 6.006], [0.347, 5.81, 5.296], [7.174, 9.77, 9.774], [4.195, 2.248, 6.196], [9.213, 5.822, 5.611], [9.158, 5.789, 7.238], [6.964, 2.439, 10.495], [9.852, 1.128, 5.762], [2.711, 7.718, 12.256], [9.974, 2.853, 12.384], [8.248, 0.815, 5.935], [3.086, 7.684, 7.95], [8.273, 8.459, 5.916], [10.147, 2.132, 8.038], [1.91, 6.411, 11.647], [4.512, 3.283, 9.152], [3.798, 1.894, 8.755], [9.774, 9.843, 18.516], [0.405, 6.71, 12.106], [7.06, 3.884, 11.355], [9.195, 0.973, 21.65], [5.272, 9.809, 22.351], [1.228, 8.481, 15.154], [3.998, 2.667, 23.548], [5.471, 6.13, 22.038], [3.784, 4.934, 18.514], [0.383, 10.113, 19.679], [2.443, 4.224, 19.934], [2.175, 2.854, 18.322], [9.382, 4.176, 17.793], [2.9, 6.398, 14.789], [2.891, 7.692, 23.295], [7.468, 6.26, 18.45], [1.103, 4.343, 21.855], [5.365, 2.597, 22.008], [7.825, 0.93, 23.186], [0.434, 6.339, 21.838], [3.881, 3.515, 16.258], [4.05, 1.039, 16.63], [8.574, 1.394, 16.228], [2.651, 4.346, 23.158], [3.452, 9.647, 23.743], [8.924, 3.736, 21.267], [2.58, 7.145, 17.691], [0.033, 2.541, 22.115], [2.532, 1.04, 19.371], [6.07, 8.078, 22.84], [6.92, 5.917, 23.535], [3.857, 4.25, 21.512], [6.386, 4.315, 21.631], [5.195, 5.977, 16.464], [8.785, 9.451, 23.148], [1.197, 8.288, 22.385], [3.121, 5.4, 16.516], [1.621, 2.406, 20.564], [4.605, 0.493, 14.803], [8.591, 4.864, 19.509], [8.046, 7.552, 22.71], [6.384, 3.927, 18.493], [9.194, 2.6, 23.668], [0.013, 2.313, 16.034], [1.52, 2.676, 23.72], [1.622, 6.101, 23.599], [1.175, 0.684, 22.18], [9.568, 7.898, 21.308], [9.74, 7.827, 15.619], [9.357, 0.727, 17.857], [5.559, 8.082, 17.834], [10.282, 9.78, 21.586], [3.925, 7.72, 21.636], [5.589, 9.18, 20.372], [5.151, 2.472, 17.601], [6.209, 10.487, 23.926], [6.875, 8.081, 19.467], [10.19, 5.707, 19.977], [4.359, 1.894, 19.338], [3.78, 9.706, 13.399], [3.509, 7.544, 19.579], [2.071, 2.29, 16.394], [2.918, 9.407, 19.041], [7.957, 4.243, 23.033], [5.221, 6.46, 19.863], [6.488, 0.868, 21.621], [2.181, 6.244, 20.368], [5.325, 7.221, 14.081], [6.719, 2.682, 23.516], [9.35, 5.976, 23.046], [3.875, 0.87, 21.672], [4.076, 5.958, 23.557], [2.1, 9.06, 17.113], [2.75, 1.066, 23.319], [1.727, 0.312, 12.082], [8.33, 3.294, 15.348], [3.094, 9.572, 11.414], [1.385, 4.371, 16.24], [7.584, 9.186, 14.14], [9.978, 4.14, 16.133], [6.044, 9.595, 15.127], [5.773, 7.851, 16.051], [8.726, 10.288, 15.005], [7.097, 5.257, 13.73], [2.919, 8.095, 14.303], [10.441, 8.775, 17.399], [9.411, 6.167, 12.927], [8.45, 9.17, 19.106], [9.856, 5.924, 15.259], [7.195, 3.251, 13.689], [5.727, 5.568, 18.238], [0.062, 2.641, 10.86], [5.831, 1.912, 14.135], [1.707, 0.522, 17.464], [3.725, 8.852, 15.841], [4.723, 4.558, 13.132], [7.354, 6.739, 21.003], [6.748, 1.548, 16.94], [7.63, 7.861, 15.855]]}, "structure_after_r2SCAN": {"cell_angstrom": [10.5, 10.5, 29.0], "elements": "O O O Si O O O Si Si Si O O O O Si O O O O O O O O O O Si Si O O O Si Si O Si O O Si O O O Si Si Si O Si O O Si O O O O O O O O Si O Si O O Si Si O Si O Si Si O Si O O O Hf O O Hf O O Hf O O O Hf O O Hf Hf Hf O O Hf Hf O O O Hf Hf O O O O O O O Hf O Hf Hf Hf O O O O O O O Hf O O Hf O O Hf O Hf O O O Hf Hf O Hf O O O O O O O O Hf Hf O O Sn O Ti Ti O Ti O O Ti O Ti O O Sn Ti O O O O O O O O", "tags": "100111011010110110000010100110101110001000001010011100100010110000110111221221111112122221112211212222122111121212221111221121111111212112222121111111111111111111111111", "positions_angstrom": [[7.302, 9.468, 12.464], [8.244, 7.063, 5.074], [1.873, 1.411, 6.893], [3.617, 3.845, 12.05], [2.343, 4.836, 12.192], [2.474, 6.197, 10.009], [1.326, 9.439, 7.162], [7.095, 5.437, 10.862], [9.738, 2.687, 9.493], [7.905, 9.722, 8.37], [6.372, 1.189, 11.362], [9.821, 8.393, 6.352], [8.351, 6.278, 11.425], [3.239, 2.319, 12.339], [4.308, 3.884, 6.283], [0.788, 2.287, 13.351], [6.082, 2.754, 9.264], [9.495, 9.501, 8.699], [7.973, 9.884, 5.159], [5.726, 4.216, 5.559], [7.394, 2.097, 5.426], [3.8, 10.243, 7.388], [9.401, 7.708, 13.744], [7.485, 3.846, 7.476], [7.196, 5.647, 9.264], [7.238, 3.66, 5.863], [0.405, 1.994, 6.643], [5.016, 9.442, 10.979], [8.713, 2.119, 12.684], [1.698, 5.361, 7.629], [5.68, 5.66, 13.244], [2.68, 9.256, 8.01], [4.144, 3.919, 10.526], [2.126, 1.427, 13.128], [8.413, 1.872, 9.889], [7.784, 0.582, 7.489], [1.443, 4.853, 6.099], [3.001, 4.612, 5.588], [9.878, 4.393, 12.879], [8.394, 4.509, 5.084], [8.338, 4.94, 8.334], [3.43, 1.327, 7.283], [1.965, 6.646, 8.568], [0.536, 7.417, 8.626], [6.473, 10.052, 11.187], [4.382, 4.26, 7.886], [9.406, 4.27, 9.331], [0.031, 8.687, 7.755], [7.431, 8.528, 7.331], [2.451, 9.532, 9.622], [5.839, 6.071, 11.65], [2.78, 1.202, 14.608], [0.649, 3.451, 6.006], [0.347, 5.81, 5.296], [7.179, 9.73, 9.771], [4.195, 2.248, 6.196], [9.213, 5.822, 5.611], [9.158, 5.789, 7.238], [7.022, 2.373, 10.491], [9.852, 1.128, 5.762], [2.853, 7.512, 12.279], [10.13, 2.856, 12.395], [8.248, 0.815, 5.935], [3.086, 7.684, 7.95], [8.273, 8.459, 5.916], [10.147, 2.132, 8.038], [2.053, 6.278, 11.546], [4.57, 3.248, 9.131], [3.798, 1.894, 8.755], [10.046, 9.47, 18.581], [0.506, 6.664, 11.691], [7.16, 3.823, 11.295], [9.342, 0.405, 21.686], [5.419, 9.242, 22.387], [1.54, 8.19, 15.2], [4.145, 2.099, 23.584], [5.618, 5.562, 22.074], [3.796, 4.82, 18.669], [0.652, 9.59, 19.759], [2.545, 3.719, 20.006], [2.967, 2.339, 18.5], [9.413, 3.567, 17.955], [2.947, 6.004, 14.824], [3.038, 7.124, 23.33], [7.652, 5.779, 18.423], [1.25, 3.775, 21.891], [5.512, 2.029, 22.044], [7.972, 0.362, 23.222], [0.581, 5.771, 21.874], [4.161, 3.24, 16.422], [4.263, 0.661, 16.596], [8.861, 1.149, 16.376], [2.798, 3.778, 23.193], [3.599, 9.079, 23.779], [9.078, 3.178, 21.322], [2.61, 6.79, 17.689], [0.18, 1.973, 22.151], [2.938, 0.465, 19.573], [6.217, 7.51, 22.876], [7.067, 5.35, 23.571], [4.004, 3.682, 21.548], [6.532, 3.748, 21.667], [5.345, 5.803, 16.588], [8.932, 8.883, 23.184], [1.344, 7.72, 22.421], [3.31, 5.084, 16.578], [1.758, 1.863, 20.524], [4.824, 0.276, 14.754], [8.682, 4.403, 19.672], [8.193, 6.984, 22.745], [6.401, 3.499, 18.66], [9.341, 2.032, 23.704], [0.312, 1.99, 16.157], [1.667, 2.108, 23.756], [1.768, 5.533, 23.635], [1.322, 0.116, 22.216], [9.699, 7.33, 21.321], [10.067, 7.526, 15.675], [9.593, 0.374, 17.989], [6.105, 7.999, 17.784], [10.429, 9.212, 21.622], [4.072, 7.152, 21.672], [6.036, 8.674, 20.536], [5.344, 1.972, 17.754], [6.356, 9.919, 23.962], [7.19, 7.619, 19.504], [10.4, 5.074, 19.985], [4.854, 1.092, 19.464], [3.885, 9.477, 13.49], [3.546, 6.875, 19.59], [2.357, 1.929, 16.57], [3.224, 8.866, 19.113], [8.104, 3.676, 23.069], [5.446, 6.152, 19.817], [6.635, 0.301, 21.657], [2.271, 5.719, 20.541], [5.276, 6.952, 14.104], [6.866, 2.114, 23.552], [9.497, 5.408, 23.081], [4.022, 0.303, 21.708], [4.223, 5.39, 23.593], [2.387, 8.73, 17.158], [2.897, 0.498, 23.355], [1.802, 0.14, 12.226], [8.645, 3.048, 15.411], [3.164, 9.427, 11.495], [1.621, 3.97, 16.716], [7.88, 9.017, 14.165], [10.219, 3.824, 16.396], [6.276, 9.379, 15.058], [6.015, 7.654, 16.085], [8.95, 10.169, 15.019], [7.085, 5.018, 13.813], [3.25, 7.705, 14.358], [10.704, 8.506, 17.391], [9.593, 6.176, 12.648], [8.765, 8.722, 19.164], [10.181, 5.631, 15.733], [7.406, 3.066, 13.854], [5.917, 5.161, 18.268], [0.149, 2.656, 10.845], [6.01, 1.74, 14.158], [2.008, 0.169, 17.645], [4.028, 8.444, 15.933], [4.691, 4.358, 13.15], [7.575, 6.066, 21.004], [6.994, 1.286, 16.955], [7.892, 7.652, 15.69]]}, "run_times": ["melt and quench of 2 cells with the learned potential PET-MAD, 64 runs (168 atoms): 2,200 to 5,316 s each on 4 vCPUs (AMD EPYC, Intel Xeon).", "r²SCAN relaxation, 128 runs (168 atoms): 105 to 1,274 s each on 16 vCPUs (AMD EPYC, Intel Xeon).", "HSE06 single point, 4 runs (168 atoms): 670 to 1,073 s each on 16 vCPUs (AMD EPYC, Intel Xeon)."]}